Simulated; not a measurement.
{"material": "LiCaSn", "space_group": "P-6m2 (187)", "method": "Plane-wave PAW DFT in our DFT code, on a perfect, fully ordered crystal, which may really be disordered, or stable only at another pressure or temperature. The main method, r²SCAN, relaxed it at 0 K within its space group, and searched its primitive cell for a lower electronic or magnetic state. Its Fermi surface is in r²SCAN, PBEsol, LAK (the meta-GGA of Lebeda, Aschebrock and Kümmel), HSE06 and r²SCAN with spin–orbit coupling, all from that structure and any moments, with no further search. Spin–orbit coupling is left out unless it's named. The interpolated bands were cut into sheets at a row of energies, for a thermal mean at 295 K, and Chambers's formula was summed over the electrons' semiclassical orbits on them, without magnetic breakdown. Except in any section on phonons, the scattering isn't calculated. Every state is assumed to have either the same mean free path λ or the same relaxation time, whose size then cancels from the weak-field Hall coefficient.", "definitions": "The Hall tensor R is that of E = (R B) × J, and is negative for electrons. Its mean is a third of its trace. The Hall density is 1/|eR|, from that mean, and counts the carriers only for a single round pocket. ρλ is the resistivity times an equal path, and its mean is that of the mean conductivity. The Hall mobility is the size of the mean R over the mean resistivity, so in an anisotropic metal it mixes directions. It's left out where the anisotropy is extreme, or puts it above the mobility for every choice of axes. The ballistic conductance is per area of the named plane. x lies along a, y in the plane of a and b, and z at right angles to both.", "tests": "Our tests, as shares of a Hall tensor's largest component (or of 0.5e-10 m³/C, if that is more), for assumed scattering: in the main method, finer meshes and sheets moved about 4,000 metals' tensors at 0 K by a median 0.3%, about one in 100 by over 10%, and the worst by 56%. Our own sum over the triangles stands in for the orbits where the usual sheets failed, where ρλ differs over tenfold between directions, or where the tensors at 0 and 295 K lie very far apart. In PBEsol, VASP with BoltzTraP2 repeated 131 cells of up to 8 atoms within a median 2.5% for equal paths and 5% for equal times, though a tenth were over about 20% off, and the worst 73%. The finer settings moved the mean transverse magnetoresistance at 100 T nm by a median 0.3% of itself and up to 20%, where it's over 0.001%. HSE06's k-mesh is twice as coarse as the others', and neither it nor the phonons' meshes were tested.", "lab_check": "Our Hall coefficients missed their lab check, which was fixed beforehand for equal paths. In 15 nonmagnetic compounds at room temperature, two of them silicides and none an aluminide, the main method's differed from the measured ones by a median 59%, with one sign wrong, and 5 of 14 elements' signs were wrong too. For equal times the compounds' differed by 57%, with no sign wrong. With the phonons' own scattering they differed by 39%, with no sign wrong, in the 14 that gave a value. Most of the measurements are of films or were read off figures, and three doubtful ones were left out. Other studies of three of our worst misses, which we looked for only afterwards, differ from those used by up to tenfold and lie nearer to ours, so these figures may overstate our errors up to twofold.", "doubts": ["Some of these results are doubtful; see the notes after them."], "with_the_phonons'_scattering": "Its phonons weren't calculated, so its stability is unchecked too.", "Hall_coefficient_at_295_K_for_assumed_scattering_1e-10_m3_C": {"r²SCAN": {"equal_mean_free_paths": {"field along a": 15.2, "field along c": 14.8, "mean": 15.1}, "equal_relaxation_times": {"field along a": 20.1, "field along c": 15.8, "mean": 18.7}}, "PBEsol": {"equal_mean_free_paths": {"field along a": 15.2, "field along c": 14.9, "mean": 15.1}, "equal_relaxation_times": {"field along a": 20.0, "field along c": 16.0, "mean": 18.7}}, "LAK": {"equal_mean_free_paths": {"field along a": 15.1, "field along c": 14.8, "mean": 15.0}, "equal_relaxation_times": {"field along a": 19.6, "field along c": 15.7, "mean": 18.3}}, "HSE06": {"equal_mean_free_paths": {"field along a": 15.0, "field along c": 14.8, "mean": 15.0}, "equal_relaxation_times": {"field along a": 19.6, "field along c": 15.4, "mean": 18.2}}, "r²SCAN with spin–orbit coupling": {"equal_mean_free_paths": {"field along a": 15.5, "field along c": 15.1, "mean": 15.4}, "equal_relaxation_times": {"field along a": 16.1, "field along c": 15.6, "mean": 15.9}}}, "its_mean_for_equal_paths": {"sign": "All 5 methods with a value have it positive, though they share that assumption.", "range_across_methods_1e-10_m3_C": 0.4, "as_percent_of_their_mean_size": 2.6}, "from_that_mean": {"r²SCAN": {"sign": "as of holes", "Hall_density_1e22_per_cm3": 0.414, "Hall_density_per_atom": 0.104, "Hall_mobility_for_each_nm_of_path_cm2_V_s": 4.29}, "PBEsol": {"sign": "as of holes", "Hall_density_1e22_per_cm3": 0.414, "Hall_density_per_atom": 0.104, "Hall_mobility_for_each_nm_of_path_cm2_V_s": 4.28}, "LAK": {"sign": "as of holes", "Hall_density_1e22_per_cm3": 0.417, "Hall_density_per_atom": 0.104, "Hall_mobility_for_each_nm_of_path_cm2_V_s": 4.3}, "HSE06": {"sign": "as of holes", "Hall_density_1e22_per_cm3": 0.417, "Hall_density_per_atom": 0.104, "Hall_mobility_for_each_nm_of_path_cm2_V_s": 4.28}, "r²SCAN with spin–orbit coupling": {"sign": "as of holes", "Hall_density_1e22_per_cm3": 0.406, "Hall_density_per_atom": 0.102, "Hall_mobility_for_each_nm_of_path_cm2_V_s": 4.16}}, "by_band_in_r²SCAN_for_equal_paths": {"about": "The bands near the Fermi level, upwards in energy, but for those with next to no part. Two that a screw axis sticks together on a face of the zone count as one.", "bands": [{"percent_of_the_conductivity": 0.1, "part_of_the_mean_Hall_coefficient_1e-10_m3_C": 0.102}, {"percent_of_the_conductivity": 8.3, "part_of_the_mean_Hall_coefficient_1e-10_m3_C": 2.76}, {"percent_of_the_conductivity": 27.8, "part_of_the_mean_Hall_coefficient_1e-10_m3_C": 7.59}, {"percent_of_the_conductivity": 29.0, "part_of_the_mean_Hall_coefficient_1e-10_m3_C": 2.56}, {"percent_of_the_conductivity": 34.8, "part_of_the_mean_Hall_coefficient_1e-10_m3_C": 2.04}]}, "magnetoresistance": {"about": "The rise of the resistivity in a field, in % and to no finer than 0.001, for equal paths. It depends only on the field times the path. A mean is over fields and currents along x, y and z. These values have no lab check.", "transverse_mean": {"r²SCAN": {"100 T nm": 1.2, "1000 T nm": 32.0}, "PBEsol": {"100 T nm": 1.2, "1000 T nm": 33.0}, "LAK": {"100 T nm": 1.2, "1000 T nm": 32.0}, "HSE06": {"100 T nm": 1.3, "1000 T nm": 33.0}, "r²SCAN with spin–orbit coupling": {"100 T nm": 1.6, "1000 T nm": 43.0}}, "longitudinal_mean": {"r²SCAN": {"100 T nm": 0.17, "1000 T nm": 1.7}, "PBEsol": {"100 T nm": 0.19, "1000 T nm": 2.0}, "LAK": {"100 T nm": 0.18, "1000 T nm": 1.9}, "HSE06": {"100 T nm": 0.19, "1000 T nm": 1.9}, "r²SCAN with spin–orbit coupling": {"100 T nm": 0.14, "1000 T nm": 1.3}}, "in_r²SCAN_at_100_T_nm": {"field along x": {"current along x": 0.13, "current along y": 0.24, "current along z": 3.2}, "field along y": {"current along x": 0.24, "current along y": 0.13, "current along z": 3.1}, "field along z": {"current along x": 0.21, "current along y": 0.21, "current along z": 0.26}}}, "Fermi_surface": {"r²SCAN": {"rho_lambda_1e-16_ohm_m2": {"along a": 31.7, "along c": 45.1, "mean": 35.1}, "mean_speed_1e5_m_s": 4.61, "ballistic_conductance_1e15_S_m2": {"(0001)": 0.18, "(10-10)": 0.219, "(11-20)": 0.225, "(10-11)": 0.221}}, "PBEsol": {"rho_lambda_1e-16_ohm_m2": {"along a": 31.6, "along c": 45.7, "mean": 35.2}, "mean_speed_1e5_m_s": 4.35, "ballistic_conductance_1e15_S_m2": {"(0001)": 0.177, "(10-10)": 0.22, "(11-20)": 0.225, "(10-11)": 0.222}}, "LAK": {"rho_lambda_1e-16_ohm_m2": {"along a": 31.4, "along c": 44.8, "mean": 34.9}, "mean_speed_1e5_m_s": 4.76, "ballistic_conductance_1e15_S_m2": {"(0001)": 0.181, "(10-10)": 0.222, "(11-20)": 0.227, "(10-11)": 0.223}}, "HSE06": {"rho_lambda_1e-16_ohm_m2": {"along a": 31.4, "along c": 45.2, "mean": 34.9}, "mean_speed_1e5_m_s": 5.17, "ballistic_conductance_1e15_S_m2": {"(0001)": 0.182, "(10-10)": 0.222, "(11-20)": 0.227, "(10-11)": 0.223}}, "r²SCAN with spin–orbit coupling": {"rho_lambda_1e-16_ohm_m2": {"along a": 32.0, "along c": 53.4, "mean": 36.9}, "mean_speed_1e5_m_s": 4.14, "ballistic_conductance_1e15_S_m2": {"(0001)": 0.163, "(10-10)": 0.215, "(11-20)": 0.222, "(10-11)": 0.214}}}, "at_0_K": {"Hall_coefficient_1e-10_m3_C": {"r²SCAN": {"equal_mean_free_paths": {"field along a": 15.2, "field along c": 14.8, "mean": 15.0}, "equal_relaxation_times": {"field along a": 20.0, "field along c": 15.7, "mean": 18.6}}}, "largest_change_of_a_component_with_finer_meshes_and_sheets_in_r²SCAN": {"equal_mean_free_paths": {"1e-10_m3_C": 0.039, "percent_of_the_largest_component": 0.3}, "equal_relaxation_times": {"1e-10_m3_C": 0.039, "percent_of_the_largest_component": 0.2}}}, "copper_calculated_likewise": {"Hall_coefficient_at_295_K_1e-10_m3_C": {"with_the_phonons'_scattering": {"r²SCAN": -0.399, "PBEsol": -0.389, "RPBE": -0.477}, "equal_mean_free_paths": {"r²SCAN": -0.357, "PBEsol": -0.358, "LAK": -0.35, "HSE06": -0.375}, "equal_relaxation_times": {"r²SCAN": -0.452, "PBEsol": -0.453, "LAK": -0.444, "HSE06": -0.472}}, "transverse_magnetoresistance_at_100_T_nm_percent": {"r²SCAN": 0.027, "PBEsol": 0.027, "LAK": 0.027, "HSE06": 0.028}}, "structure_in_r²SCAN": {"conventional_cell": {"lengths_A": [4.9033, 4.9033, 10.8139], "angles_deg": [90.0, 90.0, 120.0]}, "primitive_vectors_A": [[4.9033, 0.0, 0.0], [-2.4516, 4.2463, 0.0], [0.0, 0.0, 10.8139]], "fractional_sites": [["Li", 0.0, 0.0, 0.0], ["Li", 0.3333, 0.6667, 0.3028], ["Li", 0.3333, 0.6667, 0.6972], ["Ca", 0.6667, 0.3333, 0.5], ["Ca", 0.6667, 0.3333, 0.1672], ["Ca", 0.6667, 0.3333, 0.8328], ["Sn", 0.3333, 0.6667, 0.0], ["Sn", 0.0, 0.0, 0.354], ["Sn", 0.0, 0.0, 0.646]]}, "notes_on_the_results": {"doubts": ["In HSE06 the program warned of a possible lower state, with a gap or unpaired spins, though true metals can get that warning too. None was searched for."]}, "run_times": ["r²SCAN relaxation of the crystal, with a search for lower electronic states, in our DFT code (9 atoms): 111 s on 32 vCPUs (Intel Xeon).", "r²SCAN Fermi sheets at 295 K, with their orbits in a magnetic field, in our DFT code (9 atoms): 211 s on 16 vCPUs (AMD EPYC).", "r²SCAN Fermi sheets at 0 K, with their orbits in a magnetic field, in our DFT code, 2 runs (9 atoms): 29 to 30 s each on 16 vCPUs (AMD EPYC, Intel Xeon).", "PBEsol Fermi sheets at 295 K, with their orbits in a magnetic field, in our DFT code (9 atoms): 115 s on 16 vCPUs (Intel Xeon).", "LAK Fermi sheets at 295 K, with their orbits in a magnetic field, in our DFT code (9 atoms): 128 s on 16 vCPUs (AMD EPYC).", "HSE06 Fermi sheets at 295 K, with their orbits in a magnetic field, in our DFT code (9 atoms): 382 s on 16 vCPUs (Intel Xeon).", "r²SCAN with spin–orbit coupling Fermi sheets at 295 K, with their orbits in a magnetic field, in our DFT code (9 atoms): 241 s on 16 vCPUs (Intel Xeon)."]}